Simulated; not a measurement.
{"formula": "K3LiPd2O6", "space_group": "C2/m", "property": "electric field gradients and quadrupole couplings", "method": {"name": "r²SCAN", "program": "dft", "known_error": "In our tests on 74 crystals, 83 quadrupole couplings of various elements lay typically 10% from the measured ones, and within 25% four times in five, though small ones can be far off."}, "notes": ["The gradients are for atoms at rest. Vzz is the tensor's principal value of largest size. A coupling is the size of eQVzz/h, for the isotope's tabulated quadrupole moment Q (Stone, IAEA, INDC(NDS)-0833, 2021). A site's number counts its element's sites in the structure's order.", "The remaining notes are on the crystal's structure and ground state.", "In our tests on compounds of Rh, Ir, Pd, Pt or Au with oxygen or a halogen, the gap in r²SCAN was typically 30 to 50% narrower than HSE06's, which may itself be too wide."], "structure": {"cell": {"a": 5.429, "b": 9.418, "c": 6.12, "beta": 107.2}, "sites": [["K", "2a", 0, 0, 0], ["K", "4g", 0, 0.3399, 0], ["Li", "2d", 0, 0.5, 0.5], ["Pd", "4h", 0, 0.1668, 0.5], ["O", "4i", 0.2102, 0, 0.6734], ["O", "8j", 0.2336, 0.3253, 0.6765]], "relaxed_in": "r²SCAN", "starting_structure": "a calculated one from the Alexandria database"}, "values": {"sites": {"K1": {"Vzz_1e21_V_per_m2": -6.93, "asymmetry": 0.02, "isotope": "39K", "quadrupole_coupling_size_MHz": 10.1, "highest_NQR_line_MHz": 5.05}, "K2": {"Vzz_1e21_V_per_m2": -6.61, "asymmetry": 0.07, "isotope": "39K", "quadrupole_coupling_size_MHz": 9.64, "highest_NQR_line_MHz": 4.82}, "Li": {"Vzz_1e21_V_per_m2": 0.14, "asymmetry": 0.12, "Vzz_axis": "at 63° to its shortest bond (to O)", "isotope": "7Li", "quadrupole_coupling_size_MHz": 0.136, "highest_NQR_line_MHz": 0.068}, "Pd": {"Vzz_1e21_V_per_m2": null}, "O1": {"Vzz_1e21_V_per_m2": -13.8, "asymmetry": 0.46, "isotope": "17O", "quadrupole_coupling_size_MHz": 8.57, "highest_NQR_line_MHz": 2.47}, "O2": {"Vzz_1e21_V_per_m2": -13.8, "asymmetry": 0.44, "isotope": "17O", "quadrupole_coupling_size_MHz": 8.53, "highest_NQR_line_MHz": 2.47}}}, "ground_state": {"method": "r²SCAN", "program": "dft", "energy_above_hull_meV_per_atom": 6, "magnetic_order": "none"}, "notes_on_the_results": {"notes": ["In 10²¹ V/m², Vzz comes out as −1.07 (asymmetry 0.01) at Pd. That isn't given as a value, since it's what is left of large parts that cancel, on which our codes have disagreed."]}, "run_times": {"this_property": ["r²SCAN single point with electric field gradients (12 atoms, 294 k-points): 20 s on 4 vCPUs (Intel Xeon)."]}}